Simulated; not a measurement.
{"formula": "Ba2AuGa7", "space_group": "P-4m2", "property": "plasma frequency and Fermi velocity", "method": {"name": "r²SCAN", "program": "The DFT code and BoltzTraP2 26.3.1", "known_error": "In our tests on 28 metals, its plasma frequencies missed the measured ones by 13% in the median and were mostly too high, most of all in the magnets Fe and FeSn, at 1.7 and 2.6 times the measured."}, "notes": ["BoltzTraP2 interpolated the bands from 1470 irreducible k-points. The sums over the Fermi surface are at 300 K, without spin–orbit coupling. The plasma frequency is Drude's, unscreened. All electrons are taken to have one mean free path λ, which isn't calculated. Correlations that make electrons heavier are left out."], "values": {"plasma_frequency_eV": 4.4, "rms_fermi_velocity_1e5_m_per_s": 6.87, "resistivity_times_mean_free_path_1e-16_ohm_m2": 18.5, "lowest_plasma_frequency_eV": 2.83, "highest_plasma_frequency_eV": 5.01, "resistivity_times_mean_free_path_along_best_axis_1e-16_ohm_m2": 14.4, "resistivity_times_mean_free_path_along_worst_axis_1e-16_ohm_m2": 42.1}, "structure": {"cell": {"a": 4.554, "c": 10.842}, "sites": [["Ba", "2g", 0, 0.5, 0.2508], ["Au", "1a", 0, 0, 0], ["Ga", "1b", 0.5, 0.5, 0], ["Ga", "1c", 0.5, 0.5, 0.5], ["Ga", "1d", 0, 0, 0.5], ["Ga", "2g", 0, 0.5, 0.6291], ["Ga", "2g", 0, 0.5, 0.874]], "relaxed_in": "r²SCAN", "starting_structure": "a calculated one from the Alexandria database"}, "ground_state": {"method": "r²SCAN", "program": "dft", "energy_above_hull_meV_per_atom": 23, "magnetic_order": "none"}, "notes_on_the_results": {"notes": ["The plasma frequency is 5.01 eV in the ab plane and 2.83 along c, with a root mean square of 4.40. On their own k-mesh, these sums have 0.35 states per eV and atom at the Fermi level.", "The resistivity times λ is 14.4 × 10⁻¹⁶ Ω m² in the ab plane and 42.1 along c, with a harmonic mean of 18.5.", "The remaining notes are on the crystal's structure and ground state.", "Another structure of this formula, one built by analogy with a form of Ca₂AuGa₇, in space group P4mm, lies 16 meV per atom below the crystal."]}, "run_times": {"this_property": ["r²SCAN single point with band energies (10 atoms, 196 k-points, bands at 40 k-points): 23 s on 4 vCPUs (AMD EPYC).", "r²SCAN single point with band energies, 8 runs (10 atoms, 196 k-points): from 11 s (bands at 228 k-points) to 69 s (bands at 1,470 k-points) on 16 vCPUs (AMD EPYC), summing to 4.4 min.", "BoltzTraP2, band interpolation and Boltzmann transport, 5 runs (10 atoms, 4 bands): from 3 s (40 irreducible k-points) to 16 s (1,470 irreducible k-points) on 4 vCPUs (AMD EPYC), summing to 32 s.", "Together these used 74 vCPU-minutes."]}}